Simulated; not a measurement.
{"material": "amorphous SiO₂/largely crystalline HfO₂ with an oxide layer of 75% Ti and 25% Bi", "family": "dipole layers between amorphous silica and largely crystalline hafnia", "design": {"dopant": "Ti", "codopant": "Bi", "share": 25}, "added_cations_1e14_per_cm2": {"Bi": 1.81, "Ti": 5.44}, "method": "Learned potentials made this structure. NEP89 quenched the two films, and PET-MAD relaxed them, and then, with every mass set to 25 u, melted the middle of the stack at 5000 K, held it at 3200 K for 4.5 ps, cooled it to 1400 K in 9 ps and then to 100 K, and relaxed it. r²SCAN at 500 eV (PAW, Γ point, dipole correction) then relaxed it for up to 12 steps, towards 0.12 eV/Å. Atoms tagged 0 stayed where the potentials put them, and those tagged 2 moved as one body. The undoped stacks' and crystalline oxides' values were calculated beforehand in the DFT code, with the same PAW files. A threshold shift is the vacuum step of a blank, which is the same stack with a layer of HfO₂, less this stack's.", "check_against_measurements": "This method missed its check: for six elements, differences between mean shifts were 0.32 V off, where 0.25 was allowed and predicting no change gives 0.44. That supports a large change's direction, and not its size. The other quantities are unchecked. No measured shift was compared for Bi. Measured with Ti alone, in other stacks: about +0.25 V for 1 nm of its oxide (Maeng et al., Applied Physics Letters 96, 082905, 2010).", "limits": "There is no silicon channel, gate metal or fixed charge, and the layer was put at the interface by hand. The potentials have no explicit long-range electrostatics. PET-MAD's energies favour large dipoles more than r²SCAN's do, so it probably exaggerates differences between layers. The slab's free faces can set its gap. The melt's height is fixed by an assumed volume for each oxide, which the added thickness mostly repeats.", "note": "This is one small glass. Its step scatters from glass to glass by 0.6 to 1.2 V, depending on the layer, so only the mean of many is a prediction. A state's shares are as the DFT code divides it among the atoms, and another division would give other shares.", "zero_of_the_shifts": "The blank only adds HfO₂ to HfO₂, which should shift nothing, yet its vacuum step lies 0.26 ± 0.05 V from that of the stack with no layer, for an unknown cause. So the zero of these shifts is unsure by about that much, and those from the blank were mostly more negative than the measured ones.", "threshold_shift_of_all_cells_V": {"mean": -0.28, "standard_error": 0.057, "cells": 126, "mean_from_the_stack_with_no_layer": -0.018}, "r2SCAN": {"vacuum_step_hafnia_less_silica_eV": -2.191, "slab_gap_eV": 2.49, "highest_filled_state_shares": {"O": 0.94, "Si": 0.04, "Hf": 0.0, "Ti": 0.0, "Bi": 0.02}, "lowest_empty_state_shares": {"O": 0.19, "Si": 0.0, "Hf": 0.04, "Ti": 0.77, "Bi": 0.0}, "threshold_shift_V": 0.337, "largest_force_left_eV_per_angstrom": 0.118, "dopants": {"Bi": {"effective_coordination_number": 3.26, "oxygen_bond_angstrom": 2.114, "share_of_its_oxygens_on_Si": 0.71, "share_of_its_oxygens_on_Hf": 0.29}, "Ti": {"effective_coordination_number": 4.25, "oxygen_bond_angstrom": 1.869, "share_of_its_oxygens_on_Si": 0.17, "share_of_its_oxygens_on_Hf": 0.83}}, "Si_O_Si_bridges": 43, "oxygens_on_one_Si": 10, "O_O_bonds": 0}, "structure_from_the_learned_potentials": {"cell_angstrom": [10.5, 10.5, 29.0], "elements": "O O O O O O O O O O Si O O Si O Si O Si Si Si O O Si O Si Si O O O O O O O O O Si Si Si Si O O O O Si Si Si Si O O O O O O Si O Si Si Si O Si Si O O O Si O O O O O O O Hf O O Hf O O O Hf Hf O Hf O Hf Hf Hf Hf O Hf O O Hf O O O Hf Hf Hf O O O O O O O O O O O O Hf Hf O Hf Hf O O O Hf O O Hf O O O O O Hf O O O O O O Hf O O Hf O O O O Hf O O O O Ti Ti O O O O Bi Ti Bi O O Ti O O Ti O O Ti O", "tags": "00000010100110011001011100111000000101111111001101010010101110101011111111121122221111221121212211222221111222121122121111112121212212212211222211111111111111111111111", "positions_angstrom": [[5.554, 1.892, 6.176], [6.562, 4.452, 5.668], [10.26, 9.547, 7.614], [0.335, 1.472, 8.732], [4.855, 10.169, 7.541], [3.696, 0.195, 5.2], [9.628, 2.993, 11.516], [0.95, 10.071, 5.287], [1.558, 9.411, 12.576], [6.982, 8.707, 7.642], [5.445, 3.518, 6.47], [3.097, 7.738, 13.701], [4.631, 2.187, 11.768], [2.313, 3.588, 6.104], [0.058, 5.784, 7.879], [3.443, 7.227, 9.566], [4.78, 9.688, 12.578], [0.138, 5.9, 6.265], [1.889, 1.726, 8.336], [5.518, 3.348, 12.536], [4.656, 7.613, 8.446], [1.995, 6.948, 8.939], [2.316, 8.008, 12.299], [7.962, 3.671, 9.519], [2.177, 0.62, 5.66], [10.296, 10.442, 8.942], [7.049, 3.489, 12.052], [1.922, 1.287, 11.843], [7.634, 1.427, 10.862], [8.821, 9.131, 5.583], [3.919, 3.954, 6.013], [5.776, 3.847, 8.06], [0.394, 7.495, 5.915], [2.238, 0.575, 7.269], [6.264, 9.827, 5.4], [5.832, 9.057, 11.538], [7.304, 8.705, 6.028], [3.125, 2.152, 11.067], [0.596, 6.157, 9.324], [1.186, 6.822, 12.172], [8.855, 10.156, 9.6], [6.496, 5.618, 10.121], [3.152, 8.188, 10.892], [10.076, 7.032, 11.814], [7.601, 5.665, 6.11], [6.919, 4.729, 8.864], [8.442, 0.08, 11.11], [5.787, 7.426, 11.769], [7.612, 5.646, 7.733], [4.005, 5.919, 10.298], [9.173, 5.46, 5.664], [9.834, 0.335, 11.955], [2.057, 3.175, 7.652], [10.387, 9.056, 6.071], [0.897, 9.951, 10.073], [5.102, 0.3, 6.056], [5.348, 5.965, 11.192], [5.566, 8.991, 8.406], [0.667, 4.833, 10.175], [0.906, 0.024, 11.603], [8.143, 2.958, 10.969], [7.103, 7.134, 5.573], [5.532, 3.046, 14.157], [1.957, 2.213, 5.238], [9.056, 5.548, 14.228], [1.336, 4.87, 5.754], [5.677, 9.437, 9.959], [5.038, 4.902, 12.366], [2.682, 3.654, 11.19], [10.034, 7.095, 10.192], [2.999, 1.605, 9.533], [7.361, 9.602, 11.868], [5.084, 3.0, 18.293], [2.771, 0.22, 15.273], [8.215, 4.442, 19.419], [1.348, 7.22, 22.268], [8.363, 6.893, 20.181], [7.605, 4.889, 14.579], [8.347, 5.854, 23.743], [10.098, 4.555, 23.372], [4.85, 1.971, 22.271], [4.85, 5.852, 23.74], [10.047, 5.519, 19.574], [6.458, 4.118, 17.19], [0.778, 0.07, 16.315], [6.716, 0.395, 16.487], [6.596, 9.804, 23.37], [6.6, 4.558, 23.37], [1.298, 9.571, 20.04], [6.636, 0.383, 19.753], [6.596, 8.331, 21.978], [1.38, 1.572, 20.167], [1.347, 1.969, 22.272], [4.834, 7.0, 20.089], [1.346, 8.66, 23.793], [8.346, 0.602, 23.747], [4.104, 9.411, 14.459], [10.231, 0.467, 19.629], [10.096, 9.806, 23.37], [3.099, 3.081, 21.986], [10.098, 3.081, 21.984], [8.345, 8.661, 23.79], [4.851, 3.411, 23.797], [10.09, 4.393, 14.74], [10.068, 10.154, 14.942], [3.252, 8.977, 18.565], [10.453, 9.617, 17.972], [4.844, 0.602, 23.742], [10.098, 8.331, 21.98], [3.098, 8.332, 21.98], [5.921, 10.03, 14.992], [8.347, 7.219, 22.265], [2.909, 5.442, 19.646], [4.242, 7.926, 15.946], [4.847, 7.22, 22.266], [3.099, 4.555, 23.373], [3.286, 3.359, 17.556], [1.348, 5.85, 23.741], [8.057, 9.301, 16.808], [6.649, 5.84, 19.664], [6.69, 7.381, 18.321], [6.825, 1.755, 18.278], [1.308, 8.169, 18.535], [2.439, 0.785, 17.814], [8.349, 3.412, 23.797], [8.499, 1.721, 20.085], [10.095, 5.802, 21.785], [9.98, 1.505, 17.852], [8.348, 1.969, 22.272], [4.768, 1.692, 19.928], [1.347, 3.409, 23.8], [3.09, 0.553, 21.786], [1.267, 4.439, 19.68], [3.098, 5.804, 21.786], [10.093, 0.553, 21.787], [2.979, 0.224, 19.759], [4.847, 8.66, 23.794], [6.595, 0.554, 21.786], [8.575, 2.863, 18.082], [4.966, 1.684, 16.552], [1.345, 0.601, 23.745], [6.599, 5.803, 21.783], [6.6, 3.082, 21.983], [3.096, 9.807, 23.371], [9.223, 6.947, 14.997], [1.308, 2.322, 15.874], [5.882, 9.928, 18.047], [1.938, 5.351, 15.696], [4.957, 8.474, 18.862], [3.085, 1.804, 16.489], [7.848, 2.182, 16.002], [1.372, 6.896, 20.147], [9.512, 8.345, 12.458], [4.967, 9.64, 20.259], [0.843, 4.075, 12.076], [6.751, 3.563, 15.422], [8.554, 8.838, 14.259], [2.696, 6.538, 17.931], [10.046, 4.305, 17.582], [0.722, 4.096, 16.114], [1.544, 8.447, 16.398], [9.978, 7.092, 18.255], [2.686, 7.063, 16.053], [4.894, 4.576, 19.53], [9.341, 5.76, 12.6], [8.429, 8.307, 18.268], [8.3, 9.644, 19.553]]}, "structure_after_r2SCAN": {"cell_angstrom": [10.5, 10.5, 29.0], "elements": "O O O O O O O O O O Si O O Si O Si O Si Si Si O O Si O Si Si O O O O O O O O O Si Si Si Si O O O O Si Si Si Si O O O O O O Si O Si Si Si O Si Si O O O Si O O O O O O O Hf O O Hf O O O Hf Hf O Hf O Hf Hf Hf Hf O Hf O O Hf O O O Hf Hf Hf O O O O O O O O O O O O Hf Hf O Hf Hf O O O Hf O O Hf O O O O O Hf O O O O O O Hf O O Hf O O O O Hf O O O O Ti Ti O O O O Bi Ti Bi O O Ti O O Ti O O Ti O", "tags": "00000010100110011001011100111000000101111111001101010010101110101011111111121122221111221121212211222221111222121122121111112121212212212211222211111111111111111111111", "positions_angstrom": [[5.554, 1.892, 6.176], [6.562, 4.452, 5.668], [10.26, 9.547, 7.614], [0.335, 1.472, 8.732], [4.855, 10.169, 7.541], [3.696, 0.195, 5.2], [9.631, 3.036, 11.512], [0.95, 10.071, 5.287], [1.652, 9.505, 12.566], [6.982, 8.707, 7.642], [5.445, 3.518, 6.47], [3.199, 7.854, 13.692], [4.629, 2.242, 11.815], [2.313, 3.588, 6.104], [0.058, 5.784, 7.879], [3.453, 7.26, 9.56], [4.852, 9.77, 12.49], [0.138, 5.9, 6.265], [1.889, 1.726, 8.336], [5.526, 3.42, 12.55], [4.656, 7.613, 8.446], [2.016, 6.979, 8.918], [2.398, 8.098, 12.281], [7.956, 3.676, 9.527], [2.177, 0.62, 5.66], [10.296, 10.442, 8.942], [7.06, 3.534, 12.068], [1.884, 1.387, 11.832], [7.627, 1.455, 10.913], [8.821, 9.131, 5.583], [3.919, 3.954, 6.013], [5.776, 3.847, 8.06], [0.394, 7.495, 5.915], [2.238, 0.575, 7.269], [6.264, 9.827, 5.4], [5.903, 9.075, 11.496], [7.304, 8.705, 6.028], [3.134, 2.206, 11.065], [0.63, 6.182, 9.295], [1.291, 6.898, 12.153], [8.85, 10.201, 9.593], [6.481, 5.627, 10.111], [3.205, 8.267, 10.862], [10.194, 7.108, 11.756], [7.601, 5.665, 6.11], [6.919, 4.729, 8.864], [8.46, 0.117, 11.101], [5.818, 7.461, 11.76], [7.612, 5.646, 7.733], [3.99, 5.965, 10.328], [9.173, 5.46, 5.664], [9.844, 0.397, 11.957], [2.057, 3.175, 7.652], [10.387, 9.056, 6.071], [0.889, 9.964, 10.09], [5.102, 0.3, 6.056], [5.352, 6.008, 11.182], [5.566, 8.991, 8.406], [0.701, 4.866, 10.16], [0.92, 0.08, 11.601], [8.143, 2.988, 10.981], [7.103, 7.134, 5.573], [5.576, 3.199, 14.184], [1.957, 2.213, 5.238], [9.18, 5.725, 14.173], [1.336, 4.87, 5.754], [5.74, 9.46, 9.936], [5.054, 4.97, 12.379], [2.73, 3.719, 11.182], [10.099, 7.149, 10.147], [2.996, 1.622, 9.546], [7.427, 9.591, 11.858], [5.404, 3.155, 18.186], [3.056, 0.466, 15.133], [8.561, 4.584, 19.251], [1.709, 7.35, 22.033], [8.709, 7.041, 19.947], [7.707, 5.105, 14.489], [8.709, 5.984, 23.509], [10.459, 4.685, 23.138], [5.212, 2.101, 22.036], [5.212, 5.982, 23.506], [10.397, 5.67, 19.354], [6.759, 4.333, 17.125], [1.068, 0.311, 16.133], [6.997, 0.603, 16.286], [6.957, 9.934, 23.135], [6.962, 4.688, 23.136], [1.652, 9.714, 19.808], [6.985, 0.489, 19.532], [6.958, 8.461, 21.744], [1.728, 1.717, 19.943], [1.708, 2.099, 22.038], [5.193, 7.153, 19.844], [1.708, 8.79, 23.558], [8.707, 0.732, 23.513], [4.311, 9.58, 14.381], [10.59, 0.616, 19.398], [10.457, 9.936, 23.136], [3.46, 3.211, 21.752], [10.459, 3.211, 21.75], [8.706, 8.791, 23.556], [5.213, 3.541, 23.563], [10.206, 4.561, 14.675], [10.38, 10.347, 14.767], [3.596, 9.146, 18.321], [10.792, 9.769, 17.758], [5.206, 0.732, 23.508], [10.459, 8.461, 21.746], [3.459, 8.462, 21.746], [6.128, 10.248, 14.836], [8.709, 7.349, 22.031], [3.239, 5.569, 19.383], [4.559, 8.063, 15.785], [5.208, 7.35, 22.032], [3.46, 4.685, 23.138], [3.606, 3.591, 17.466], [1.71, 5.98, 23.507], [8.374, 9.531, 16.628], [6.996, 5.977, 19.412], [7.05, 7.546, 18.089], [7.153, 1.907, 18.106], [1.66, 8.311, 18.29], [2.757, 1.002, 17.635], [8.71, 3.542, 23.563], [8.869, 1.869, 19.852], [10.456, 5.932, 21.551], [10.3, 1.654, 17.602], [8.709, 2.099, 22.038], [5.116, 1.819, 19.76], [1.708, 3.539, 23.566], [3.452, 0.683, 21.552], [1.602, 4.581, 19.498], [3.459, 5.934, 21.552], [10.455, 0.683, 21.553], [3.322, 0.356, 19.532], [5.209, 8.79, 23.559], [6.956, 0.684, 21.552], [8.897, 3.018, 17.911], [5.263, 1.887, 16.45], [1.706, 0.731, 23.51], [6.961, 5.934, 21.548], [6.962, 3.212, 21.749], [3.458, 9.937, 23.136], [9.388, 7.121, 14.935], [1.615, 2.544, 15.698], [6.192, 10.094, 17.829], [2.182, 5.503, 15.451], [5.295, 8.608, 18.618], [3.388, 2.062, 16.342], [8.084, 2.41, 15.82], [1.733, 7.041, 19.908], [9.667, 8.445, 12.372], [5.325, 9.753, 20.04], [0.867, 4.093, 12.042], [6.908, 3.755, 15.337], [8.804, 9.041, 14.174], [2.988, 6.672, 17.673], [10.377, 4.469, 17.45], [0.974, 4.289, 15.931], [1.884, 8.634, 16.169], [10.324, 7.253, 18.028], [2.969, 7.23, 15.757], [5.241, 4.723, 19.415], [9.422, 5.872, 12.544], [8.783, 8.466, 18.044], [8.657, 9.784, 19.35]]}, "run_times": ["melt and quench of 2 cells with the learned potential PET-MAD, 64 runs (167 atoms): 2,158 to 6,281 s each on 4 vCPUs (AMD EPYC, Intel Xeon).", "r²SCAN relaxation, 128 runs (167 atoms): 103 to 1,185 s each on 16 vCPUs (AMD EPYC, Intel Xeon).", "HSE06 single point, 4 runs (167 atoms): 488 to 725 s each on 16 vCPUs (AMD EPYC, Intel Xeon)."]}